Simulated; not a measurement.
{"formula": "ZnTe", "space_group": "F-43m", "property": "the gap's shift by zero-point motion and by warming, and its slope", "method": {"name": "the gap with temperature, starting from the crystal as relaxed in r²SCAN+rVV10", "program": "VASP 6.6.1; our DFT code; the learned potential PET-OMAD; the learned potential PET-MAD", "settings": {"functional": "r2SCAN"}, "run_in": "r²SCAN", "by_quantity": ["band gap: r²SCAN+rVV10's gap plus its shift to 300 K, by r²SCAN's harmonic phonons, and in part a learned potential's expansion of a structure that it relaxed and DFT didn't", "slope of the gap with temperature, zero-point shift of the gap: r²SCAN's harmonic phonons, and in part a learned potential's expansion of a structure that it relaxed and DFT didn't"], "in_general": "Second-order perturbation theory (Allen, Heine and Cardona, non-adiabatic) shifts the ground state's band edges by PBEsol's or r²SCAN's harmonic phonons, corrected for long polar waves. Thermal expansion comes from a learned potential, which relaxes the crystal itself, and its effect from the ground state's method. Anharmonicity, spin–orbit coupling and excitons are omitted. PBE's zero-point shifts mostly lie within 25% of measured ones (Miglio and others, 2020), and slopes are usually too gentle. A run that names no functional takes r²SCAN where the tool allows that for the crystal, and otherwise PBEsol. In our tests on 15 crystals, r²SCAN's zero-point shifts were 40% over measured ones at the median. PBEsol's shifts are ABINIT's or Quantum ESPRESSO 7.5's, with our own pseudopotentials. r²SCAN's are VASP's, from displaced supercells. Our scripts join the sums and work out α, the expansion, supercells' force constants and, outside ABINIT, the longest waves."}, "structure": {"cell": {"a": 6.082}, "sites": [["Zn", "4a", 0, 0, 0], ["Te", "4c", 0.25, 0.25, 0.25]], "relaxed_in": "r²SCAN+rVV10", "starting_structure": "a measured one from the Crystallography Open Database"}, "values": {"zero-point_shift_of_the_gap_with_r²SCAN's_phonons_in_meV": -57, "shift_of_the_gap_at_300_K_from_the_static_crystal's_with_r²SCAN's_phonons_in_meV": -162, "change_of_the_gap_with_temperature_near_300_K_with_r²SCAN's_phonons_in_meV/K": -0.458, "change_of_the_gap_with_temperature_near_300_K_at_a_fixed_lattice_with_r²SCAN's_phonons_in_meV/K": -0.328, "zero-point_shift_of_the_gap_at_a_fixed_lattice_with_r²SCAN's_phonons_in_meV": -37, "shift_of_the_gap_at_300_K_at_a_fixed_lattice_with_r²SCAN's_phonons_in_meV": -116, "band_gap_at_300_K_with_r²SCAN's_phonons_in_eV": 1.67, "Fröhlich_coupling_α_of_the_more_strongly_coupled_carrier_with_r²SCAN's_phonons": 0.5}, "notes_on_the_results": {"notes": ["The gap with temperature, by the non-adiabatic theory of Allen, Heine and Cardona in VASP, with r²SCAN's electrons and harmonic phonons in the ground state's own cell. Between the ground state's band edges this calculation has a gap of 1.87 eV.", "At a fixed lattice, zero-point motion moves the valence edge (at Γ) by +21 meV and the conduction edge (at Γ) by −16, and so the gap by −37. At 300 K these are +54, −62 and −116 meV.", "For comparison, the long-range field of polar phonons alone would bind a hole by 13 meV (α = 0.5, with ⟨√m⟩² = 0.49 electron masses), and an electron by 6 meV (α = 0.24, with ⟨√m⟩² = 0.12 electron masses). That is Fröhlich's αħω, with ε∞ = 7.8, ε₀ = 10.4 and a mean polar phonon of 26 meV. The Born charges and ε∞ are by perturbation theory in our DFT code, with r²SCAN.", "The phonons' mean energy is 16 meV. The atoms' root mean square displacements along one axis at 0 and 300 K are, in pm: Zn 5.0 and 12.8; Te 4.0 and 11.0.", "The thermal expansion is by the quasi-harmonic approximation to first order, in the learned potential PET-OMAD, on a structure that the potential relaxed and DFT didn't. Put on the ground state's own cell, it changes the volume by +0.40% at 0 K and +0.90% at 300 K. In r²SCAN+rVV10 that moves the gap by −20 and −45 meV, with a slope of −0.130 meV/K near 300 K. A second learned potential, PET-MAD, gives its own expansion, likewise of a structure that it relaxed, by which the gap in r²SCAN+rVV10 moves by −18 and −44 meV, with a slope of −0.129 meV/K. Such potentials' expansions are typically 10 to 20% off measurement.", "In all, the gap lies −57 meV from the static crystal's at 0 K, and −162 meV at 300 K. Near 300 K it changes by −0.458 meV/K: −0.328 by vibrations and −0.130 by expansion. With r²SCAN+rVV10's static gap of 1.83 eV, that leaves 1.67 eV at 300 K.", "The phonons were calculated in one supercell, of 54 atoms and with one wave vector for its electrons, and interpolated to a mesh of 26×26×26, with a correction for longer polar waves. Halving that mesh moves the shifts at 0 and 300 K by 7 and 3 meV, and the slope by 0.02 meV/K. The interpolation has the atoms' dipoles but not their quadrupoles, which overstates the piezoelectric coupling to sound, and can steepen the gap's fall by a few hundredths of a meV/K. Spin–orbit coupling is left out, which with Te can change an edge and its shift."], "on_the_method": {"caveats": ["A second learned potential, PET-MAD, gives its own expansion, likewise of a structure that it relaxed, by which the gap in r²SCAN+rVV10 moves by −18 and −44 meV, with a slope of −0.129 meV/K. Such potentials' expansions are typically 10 to 20% off measurement."]}}, "run_times": {"this_calculation": ["Our DFT code, r²SCAN single point (2 atoms, 7×7×7 k-mesh): 1 s on 4 vCPUs (Intel Xeon).", "Our DFT code, r²SCAN DFPT permittivity and Born charges with their ground state (2 atoms, 7×7×7 k-mesh, 8×8×8 k-mesh for the field's response in a reduced basis): 26 s on 4 vCPUs (Intel Xeon).", "The learned potential PET-OMAD, relaxation, and quasi-harmonic phonons in supercells (2-atom unit cell): 21 s on 4 vCPUs (AMD EPYC).", "Our DFT code, r²SCAN+rVV10 single point, 7 runs (2 atoms, 9×9×9 k-mesh): 2 to 11 s each on 4 vCPUs (Intel Xeon), summing to 32 s.", "Our DFT code, r²SCAN+rVV10 single point with band energies, 7 runs (2 atoms, 6×6×6 k-mesh, bands at 32 k-points): 6 to 8 s each on 4 vCPUs (Intel Xeon), summing to 50 s.", "The learned potential PET-MAD, relaxation, and quasi-harmonic phonons in supercells (2-atom unit cell): 32 s on 4 vCPUs (AMD EPYC)."]}}